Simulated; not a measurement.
{"formula": "Sc4Ag2ZnIn", "space_group": "R-3m", "property": "plasma frequency and Fermi velocity", "method": {"name": "r²SCAN", "program": "The DFT code and BoltzTraP2 26.3.1", "known_error": "In our tests on 28 metals, its plasma frequencies missed the measured ones by 13% in the median and were mostly too high, most of all in the magnets Fe and FeSn, at 1.7 and 2.6 times the measured."}, "notes": ["BoltzTraP2 interpolated the bands from 1030 irreducible k-points. The sums over the Fermi surface are at 300 K, without spin–orbit coupling. The plasma frequency is Drude's, unscreened. All electrons are taken to have one mean free path λ, which isn't calculated. Correlations that make electrons heavier are left out."], "values": {"plasma_frequency_eV": 3.78, "rms_fermi_velocity_1e5_m_per_s": 4.08, "resistivity_times_mean_free_path_1e-16_ohm_m2": 14.9, "lowest_plasma_frequency_eV": 3.77, "highest_plasma_frequency_eV": 3.8, "resistivity_times_mean_free_path_along_best_axis_1e-16_ohm_m2": 14.6, "resistivity_times_mean_free_path_along_worst_axis_1e-16_ohm_m2": 15.1}, "structure": {"cell": {"a": 4.857, "c": 23.804}, "sites": [["Sc", "6c", 0, 0, 0.1201], ["Sc", "6c", 0, 0, 0.3706], ["Ag", "6c", 0, 0, 0.2485], ["Zn", "3a", 0, 0, 0], ["In", "3b", 0, 0, 0.5]], "relaxed_in": "r²SCAN", "starting_structure": "a calculated one from the Alexandria database"}, "ground_state": {"method": "r²SCAN", "program": "dft", "energy_above_hull_meV_per_atom": 17, "magnetic_order": "none"}, "notes_on_the_results": {"notes": ["The plasma frequency is 3.77 eV in the ab plane and 3.80 along c, with a root mean square of 3.78. On their own k-mesh, these sums have 0.67 states per eV and atom at the Fermi level.", "The resistivity times λ is 15.1 × 10⁻¹⁶ Ω m² in the ab plane and 14.6 along c, with a harmonic mean of 14.9."]}, "run_times": {"this_property": ["r²SCAN single point with band energies, 2 runs (8 atoms, 256 k-points): 14 s (bands at 58 k-points) and 19 s (bands at 144 k-points) on 4 vCPUs (AMD EPYC).", "r²SCAN single point with band energies, 5 runs (8 atoms, 256 k-points): from 10 s (bands at 320 k-points) to 21 s (bands at 1,030 k-points) on 16 vCPUs (AMD EPYC), summing to 66 s.", "BoltzTraP2, band interpolation and Boltzmann transport, 4 runs (8 atoms, 6 bands): from 4 s (58 irreducible k-points) to 11 s (1,030 irreducible k-points) on 4 vCPUs (AMD EPYC), summing to 25 s.", "Together these used 21 vCPU-minutes."]}}